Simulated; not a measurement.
{"material": "amorphous SiO₂/largely crystalline HfO₂ with an oxide layer of 75% Nd and 25% Dy", "family": "dipole layers between amorphous silica and largely crystalline hafnia", "design": {"dopant": "Dy", "codopant": "Nd", "share": 75}, "added_cations_1e14_per_cm2": {"Dy": 1.81, "Nd": 5.44}, "method": "Learned potentials made this structure. NEP89 quenched the two films, and PET-MAD relaxed them, and then, with every mass set to 25 u, melted the middle of the stack at 5000 K, held it at 3200 K for 4.5 ps, cooled it to 1400 K in 9 ps and then to 100 K, and relaxed it. r²SCAN in our DFT code at 500 eV (PAW, Γ point, dipole correction) then relaxed it for up to 12 steps, towards 0.12 eV/Å. Atoms tagged 0 stayed where the potentials put them, and those tagged 2 moved as one body. The undoped stacks' and crystalline oxides' values were calculated beforehand in our DFT code, with the same PAW files. A threshold shift is the vacuum step of a blank, which is the same stack with a layer of HfO₂, less this stack's. The learned potential is poor for open 4f shells, so it melted Y in place of Dy, and only the DFT relaxation tells the two apart. There Dy is trivalent, with its 4f electrons held in the core, so their levels are left out of the gap. The learned potential is poor for open 4f shells, so it melted La in place of Nd, and only the DFT relaxation tells the two apart. There Nd is trivalent, with its 4f electrons held in the core, so their levels are left out of the gap.", "check_against_measurements": "This method missed its check: for six elements, differences between mean shifts were 0.32 V off, where 0.25 was allowed and predicting no change gives 0.44. That supports a large change's direction, and not its size. The other quantities are unchecked. Measured with Dy alone, in other stacks: about −0.25 V from a 1 nm cap, of which an unknown share reached the interface (Van Elshocht et al., Journal of Vacuum Science and Technology B 27, 209, 2009). No measured shift was compared for Nd.", "limits": "There is no silicon channel, gate metal or fixed charge, and the layer was put at the interface by hand. The potentials have no explicit long-range electrostatics. PET-MAD's energies favour large dipoles more than r²SCAN's do, so it probably exaggerates differences between layers. The slab's free faces can set its gap. The melt's height is fixed by an assumed volume for each oxide, which the added thickness mostly repeats.", "note": "This is one small glass. Its step scatters from glass to glass by 0.6 to 1.2 V, depending on the layer, so only the mean of many is a prediction. A state's shares are as our DFT code divides it among the atoms, and another division would give other shares.", "caution": "Some of these results are doubtful; see the notes after them.", "zero_of_the_shifts": "The blank only adds HfO₂ to HfO₂, which should shift nothing, yet its vacuum step lies 0.26 ± 0.05 V from that of the stack with no layer, for an unknown cause. So the zero of these shifts is unsure by about that much, and those from the blank were mostly more negative than the measured ones.", "threshold_shift_of_all_cells_V": {"mean": -0.584, "standard_error": 0.072, "cells": 128, "mean_from_the_stack_with_no_layer": -0.319}, "r2SCAN": {"vacuum_step_hafnia_less_silica_eV": 0.479, "slab_gap_eV": 3.65, "highest_filled_state_shares": {"O": 0.95, "Si": 0.0, "Hf": 0.04, "Nd": 0.01, "Dy": 0.0}, "lowest_empty_state_shares": {"O": 0.69, "Si": 0.28, "Hf": 0.0, "Nd": 0.02, "Dy": 0.0}, "threshold_shift_V": -1.252, "largest_force_left_eV_per_angstrom": 0.114, "dopants": {"Dy": {"effective_coordination_number": 5.62, "oxygen_bond_angstrom": 2.259, "share_of_its_oxygens_on_Si": 0.08, "share_of_its_oxygens_on_Hf": 0.92}, "Nd": {"effective_coordination_number": 5.37, "oxygen_bond_angstrom": 2.386, "share_of_its_oxygens_on_Si": 0.38, "share_of_its_oxygens_on_Hf": 0.67}}, "Si_O_Si_bridges": 43, "oxygens_on_one_Si": 10, "O_O_bonds": 0}, "structure_from_the_learned_potentials": {"cell_angstrom": [10.5, 10.5, 29.0], "elements": "O O O O O O Si O O O O Si O Si O O O O O O Si Si O O O Si O O Si Si O O Si O O O Si Si O O O Si O Si O Si O O O O O Si Si Si O O Si Si O Si O Si O Si O O O Si O O O Si O O O Hf O O O Hf Hf Hf O O O Hf Hf O O O O O O O O O O O Hf O O Hf O Hf O Hf O O Hf Hf O O Hf O O Hf Hf Hf O O O O O Hf Hf Hf O O O O O O Hf O O O Hf Hf O O Hf Hf O O Nd O O Nd Dy O O Dy O O O Nd Nd O O Nd O O Nd O", "tags": "10001101011011010100010001101011110100110100101110011000110110110010001012112222121121221212222111111221211221212112211222212111121221121112221211111111111111111111", "positions_angstrom": [[10.377, 4.914, 12.557], [0.661, 9.747, 7.981], [6.392, 0.08, 5.716], [7.056, 6.276, 7.606], [9.019, 1.147, 11.598], [6.546, 4.48, 9.438], [3.548, 4.322, 8.228], [0.583, 0.31, 12.835], [1.014, 5.761, 5.358], [1.995, 9.026, 10.383], [7.466, 10.317, 14.341], [2.032, 4.522, 5.657], [3.257, 6.923, 11.389], [7.131, 9.238, 9.667], [0.21, 8.219, 5.863], [8.514, 2.138, 9.269], [8.786, 9.761, 6.706], [3.611, 5.406, 9.387], [6.623, 9.384, 8.13], [3.448, 2.837, 8.875], [7.683, 5.137, 8.537], [6.655, 10.49, 15.698], [4.848, 4.446, 7.258], [6.923, 8.059, 5.781], [3.56, 4.6, 5.005], [10.423, 5.991, 9.322], [6.967, 2.851, 11.334], [0.083, 6.417, 7.769], [1.591, 10.142, 9.277], [8.781, 2.547, 7.73], [8.603, 8.556, 9.895], [2.351, 4.523, 11.6], [1.745, 7.602, 14.44], [3.348, 7.587, 14.747], [0.452, 0.403, 5.603], [0.685, 2.656, 11.798], [10.4, 6.648, 6.159], [6.131, 1.59, 6.283], [0.328, 4.498, 9.841], [8.686, 7.6, 12.262], [1.228, 3.154, 5.208], [0.749, 4.221, 11.432], [7.602, 1.926, 6.843], [0.953, 1.858, 6.169], [0.679, 6.92, 10.38], [5.069, 4.354, 5.652], [8.725, 6.018, 9.589], [6.438, 7.943, 10.492], [8.69, 3.697, 15.041], [2.431, 1.623, 6.778], [10.278, 2.245, 7.223], [0.177, 1.143, 11.563], [7.806, 1.594, 10.63], [3.51, 1.493, 7.971], [5.62, 2.829, 5.332], [5.017, 1.381, 7.437], [7.927, 7.261, 10.89], [6.459, 4.39, 11.059], [8.871, 6.285, 5.673], [3.558, 5.386, 10.993], [0.722, 0.737, 10.087], [7.275, 6.494, 6.014], [7.318, 5.651, 11.629], [1.814, 7.698, 11.275], [2.263, 4.556, 7.269], [8.531, 4.134, 7.598], [7.245, 1.298, 16.536], [10.399, 9.663, 6.535], [6.222, 5.468, 5.259], [3.064, 0.186, 8.78], [1.183, 6.188, 15.052], [7.186, 9.444, 6.595], [7.971, 5.24, 17.527], [4.049, 10.306, 23.983], [3.579, 9.006, 19.462], [9.45, 8.13, 19.87], [9.285, 2.659, 21.981], [7.545, 7.865, 23.937], [7.551, 10.308, 23.985], [5.796, 3.906, 23.565], [5.589, 2.392, 19.831], [7.548, 1.248, 22.46], [2.544, 10.383, 17.472], [7.824, 9.371, 19.702], [4.047, 2.613, 23.932], [2.391, 0.224, 19.462], [4.051, 6.493, 22.459], [9.298, 0.129, 22.171], [2.011, 7.47, 17.562], [4.046, 5.056, 23.991], [9.379, 7.802, 17.902], [2.291, 2.652, 21.98], [0.552, 5.052, 23.995], [9.293, 7.906, 21.98], [5.8, 0.13, 22.168], [7.43, 1.56, 20.32], [0.01, 3.882, 19.575], [5.682, 3.381, 15.307], [2.019, 3.492, 20.037], [0.436, 1.45, 16.203], [3.904, 1.254, 20.393], [5.801, 9.158, 23.557], [5.794, 2.656, 21.977], [7.339, 3.429, 16.457], [7.546, 5.057, 23.995], [7.755, 0.609, 18.582], [5.462, 3.285, 17.928], [0.542, 2.61, 23.936], [9.295, 3.907, 23.57], [8.557, 4.684, 19.383], [5.8, 5.377, 22.175], [6.915, 9.227, 16.756], [7.548, 6.496, 22.465], [4.06, 3.859, 20.079], [4.146, 6.623, 20.281], [2.302, 9.155, 23.558], [0.552, 6.49, 22.462], [4.917, 5.291, 18.862], [0.922, 9.111, 19.508], [2.307, 7.902, 21.973], [7.541, 2.614, 23.938], [4.055, 7.863, 23.931], [9.3, 5.38, 22.183], [2.234, 7.35, 19.635], [4.048, 1.244, 22.458], [0.065, 2.26, 18.049], [0.458, 6.708, 20.377], [8.119, 6.547, 20.165], [0.895, 1.449, 20.223], [0.557, 7.861, 23.929], [0.445, 4.052, 16.915], [2.3, 5.374, 22.172], [9.299, 9.159, 23.563], [6.945, 0.242, 10.324], [2.297, 5.29, 18.923], [0.55, 10.302, 23.988], [7.648, 7.258, 16.841], [1.949, 5.372, 16.853], [6.665, 4.307, 19.815], [2.296, 0.126, 22.169], [0.547, 1.242, 22.462], [2.298, 3.906, 23.565], [5.019, 0.074, 15.635], [5.801, 7.905, 21.973], [0.497, 3.058, 14.732], [0.96, 8.868, 15.075], [2.246, 2.37, 18.386], [8.64, 5.804, 13.899], [0.511, 9.328, 17.15], [5.695, 0.546, 18.692], [4.931, 4.704, 11.6], [5.71, 8.697, 19.885], [1.323, 7.801, 12.81], [5.886, 7.21, 18.237], [6.624, 6.188, 15.369], [9.408, 9.391, 13.672], [4.625, 5.29, 14.717], [4.07, 5.643, 17.002], [2.748, 3.872, 15.514], [3.987, 2.046, 16.574], [8.848, 7.638, 15.235], [8.514, 2.756, 18.164], [4.122, 8.629, 16.786], [9.726, 0.34, 18.192]]}, "structure_after_r2SCAN": {"cell_angstrom": [10.5, 10.5, 29.0], "elements": "O O O O O O Si O O O O Si O Si O O O O O O Si Si O O O Si O O Si Si O O Si O O O Si Si O O O Si O Si O Si O O O O O Si Si Si O O Si Si O Si O Si O Si O O O Si O O O Si O O O Hf O O O Hf Hf Hf O O O Hf Hf O O O O O O O O O O O Hf O O Hf O Hf O Hf O O Hf Hf O O Hf O O Hf Hf Hf O O O O O Hf Hf Hf O O O O O O Hf O O O Hf Hf O O Hf Hf O O Nd O O Nd Dy O O Dy O O O Nd Nd O O Nd O O Nd O", "tags": "10001101011011010100010001101011110100110100101110011000110110110010001012112222121121221212222111111221211221212112211222212111121221121112221211111111111111111111", "positions_angstrom": [[10.408, 4.922, 12.444], [0.661, 9.747, 7.981], [6.392, 0.08, 5.716], [7.056, 6.276, 7.606], [9.052, 1.166, 11.571], [6.549, 4.499, 9.448], [3.548, 4.322, 8.228], [0.606, 0.292, 12.774], [1.014, 5.761, 5.358], [1.996, 9.025, 10.336], [7.38, 10.42, 14.029], [2.032, 4.522, 5.657], [3.263, 6.944, 11.364], [7.145, 9.228, 9.662], [0.21, 8.219, 5.863], [8.504, 2.135, 9.259], [8.786, 9.761, 6.706], [3.66, 5.43, 9.358], [6.623, 9.384, 8.13], [3.448, 2.837, 8.875], [7.683, 5.137, 8.537], [6.605, 10.669, 15.396], [4.848, 4.446, 7.258], [6.923, 8.059, 5.781], [3.56, 4.6, 5.005], [10.436, 5.942, 9.299], [6.967, 2.852, 11.322], [0.083, 6.417, 7.769], [1.59, 10.152, 9.265], [8.781, 2.547, 7.73], [8.614, 8.536, 9.819], [2.392, 4.512, 11.506], [1.525, 7.648, 14.305], [3.117, 7.538, 14.611], [0.452, 0.403, 5.603], [0.747, 2.648, 11.772], [10.4, 6.648, 6.159], [6.131, 1.59, 6.283], [0.352, 4.444, 9.771], [8.765, 7.616, 12.176], [1.228, 3.154, 5.208], [0.792, 4.202, 11.368], [7.602, 1.926, 6.843], [0.953, 1.858, 6.169], [0.734, 6.883, 10.289], [5.069, 4.354, 5.652], [8.745, 5.992, 9.569], [6.463, 7.936, 10.491], [8.754, 3.78, 14.801], [2.431, 1.623, 6.778], [10.278, 2.245, 7.223], [0.212, 1.151, 11.529], [7.811, 1.597, 10.634], [3.51, 1.493, 7.971], [5.62, 2.829, 5.332], [5.017, 1.381, 7.437], [7.956, 7.244, 10.861], [6.492, 4.404, 11.076], [8.871, 6.285, 5.673], [3.59, 5.417, 10.964], [0.722, 0.765, 10.037], [7.275, 6.494, 6.014], [7.381, 5.653, 11.625], [1.808, 7.694, 11.207], [2.263, 4.556, 7.269], [8.531, 4.134, 7.598], [7.144, 1.547, 16.138], [10.399, 9.663, 6.535], [6.222, 5.468, 5.259], [3.064, 0.186, 8.78], [0.791, 6.291, 14.874], [7.186, 9.444, 6.595], [8.158, 5.509, 17.359], [3.938, 10.52, 23.64], [3.533, 9.21, 19.058], [9.35, 8.534, 19.576], [9.175, 2.873, 21.638], [7.434, 8.079, 23.594], [7.44, 10.522, 23.642], [5.686, 4.12, 23.222], [5.539, 2.676, 19.498], [7.437, 1.462, 22.117], [2.532, 10.562, 17.102], [7.595, 9.571, 19.367], [3.936, 2.827, 23.589], [2.388, 0.467, 19.102], [3.941, 6.707, 22.116], [9.188, 0.343, 21.828], [1.894, 7.674, 17.247], [3.935, 5.27, 23.648], [9.318, 8.078, 17.647], [2.181, 2.866, 21.637], [0.441, 5.266, 23.652], [9.182, 8.12, 21.636], [5.69, 0.344, 21.825], [7.266, 1.681, 19.965], [-0.06, 4.048, 19.319], [5.596, 3.415, 14.976], [1.99, 3.684, 19.685], [0.297, 1.425, 16.083], [3.842, 1.492, 20.077], [5.69, 9.372, 23.214], [5.683, 2.87, 21.634], [7.28, 3.762, 16.146], [7.436, 5.271, 23.652], [7.551, 0.768, 18.16], [5.48, 3.677, 17.576], [0.431, 2.824, 23.592], [9.184, 4.121, 23.226], [8.556, 4.982, 19.231], [5.689, 5.591, 21.832], [6.975, 9.55, 16.594], [7.437, 6.71, 22.122], [4.001, 4.127, 19.721], [4.066, 6.85, 19.92], [2.191, 9.369, 23.215], [0.441, 6.704, 22.12], [4.915, 5.51, 18.519], [0.883, 9.361, 19.187], [2.197, 8.116, 21.63], [7.43, 2.828, 23.595], [3.944, 8.077, 23.588], [9.189, 5.594, 21.84], [2.102, 7.556, 19.296], [3.937, 1.458, 22.114], [-0.123, 2.406, 17.9], [0.294, 6.969, 20.027], [7.952, 6.865, 19.873], [0.82, 1.64, 19.844], [0.446, 8.075, 23.586], [0.418, 4.11, 16.683], [2.189, 5.588, 21.83], [9.188, 9.373, 23.22], [6.973, 0.229, 10.326], [2.106, 5.499, 18.626], [0.439, 10.516, 23.645], [7.646, 7.423, 16.672], [1.847, 5.509, 16.578], [6.654, 4.54, 19.542], [2.186, 0.34, 21.826], [0.436, 1.456, 22.119], [2.187, 4.12, 23.222], [4.963, 0.138, 15.338], [5.69, 8.119, 21.63], [0.482, 3.065, 14.634], [0.762, 8.954, 14.858], [2.264, 2.518, 18.074], [8.828, 5.888, 13.858], [0.427, 9.672, 16.878], [5.46, 1.077, 18.15], [4.964, 4.766, 11.599], [5.599, 8.73, 19.576], [1.201, 7.803, 12.675], [5.8, 7.406, 17.811], [6.759, 5.884, 15.296], [9.303, 9.469, 13.48], [4.593, 5.328, 14.57], [3.96, 5.841, 16.736], [2.677, 4.049, 15.235], [4.124, 2.124, 16.352], [8.635, 7.83, 15.004], [8.398, 2.948, 17.843], [3.931, 8.78, 16.519], [9.535, 0.48, 18.088]]}, "notes_on_the_results": {"known_limit": "Where our DFT code holds a lanthanide's 4f shell in the core, it uses pslibrary's PAW files with an added f projector. That projector was set by agreement with VASP, so a repeat in VASP isn't wholly independent. "}, "run_times": ["melt and quench of 2 cells with the learned potential PET-MAD, 64 runs (164 atoms): 2,217 to 6,336 s each on 4 vCPUs (AMD EPYC, Intel Xeon).", "r²SCAN relaxation in our DFT code, 128 runs (164 atoms): 153 to 1,060 s each on 16 vCPUs (AMD EPYC, Intel Xeon).", "HSE06 single point in our DFT code, 4 runs (164 atoms): 430 to 1,171 s each on 16 vCPUs (AMD EPYC, Intel Xeon)."]}